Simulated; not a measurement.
{"formula": "Mg3AgAu12", "space_group": "P4/mmm", "property": "Mössbauer parameters", "of": {"nucleus": "197Au"}, "method": {"name": "r²SCAN", "program": "dft", "known_error": "Those of linear gold(I) were 11 to 38% too small, and those of square-planar gold(III) up to 1.9 mm/s off, most of all where the measured one is near zero."}, "notes": ["Spin–orbit coupling is left out, which can move the gradients at and beside Au. In our tests it moved some heavy elements' by next to nothing, and Bi's in Bi₂Se₃ by over half."], "caution": "Some of these results are doubtful; see the notes after them.", "values": {"sites": {"Au1": {"isomer_shift_mm_per_s": null, "quadrupole_splitting_mm_per_s": -0.88, "Vzz_1e21_V_per_m2": -8.26, "asymmetry": 0, "Vzz_axis": "along c"}, "Au2": {"isomer_shift_mm_per_s": null, "quadrupole_splitting_mm_per_s": -0.32, "Vzz_1e21_V_per_m2": -2.98, "asymmetry": 0, "Vzz_axis": "along c"}, "Au3": {"isomer_shift_mm_per_s": null, "quadrupole_splitting_mm_per_s": -0.97, "Vzz_1e21_V_per_m2": -9.15, "asymmetry": 0, "Vzz_axis": "along c"}, "Au4": {"isomer_shift_mm_per_s": null, "quadrupole_splitting_mm_per_s": -0.94, "Vzz_1e21_V_per_m2": -8.82, "asymmetry": 0.06, "Vzz_axis": "at right angles to c"}, "Au5": {"isomer_shift_mm_per_s": null, "quadrupole_splitting_mm_per_s": -0.74, "Vzz_1e21_V_per_m2": -7.02, "asymmetry": 0.04, "Vzz_axis": "at right angles to c"}}}, "structure": {"cell": {"a": 4.116, "c": 16.361}, "sites": [["Mg", "1a", 0, 0, 0], ["Mg", "2g", 0, 0, 0.2507], ["Ag", "1b", 0, 0, 0.5], ["Au", "1c", 0.5, 0.5, 0], ["Au", "1d", 0.5, 0.5, 0.5], ["Au", "2h", 0.5, 0.5, 0.2488], ["Au", "4i", 0, 0.5, 0.1246], ["Au", "4i", 0, 0.5, 0.3728]], "relaxed_in": "r²SCAN", "starting_structure": "a calculated one from the Alexandria database"}, "ground_state": {"method": "r²SCAN", "program": "dft", "energy_above_hull_meV_per_atom": 12, "magnetic_order": "none"}, "notes_on_the_results": {"notes": ["The parameters are for atoms at rest. Velocities are for the γ ray of 77.3 keV. The splitting has the sign of eQVzz, for the ground level's tabulated quadrupole moment Q of +547 mb (Stone, IAEA, INDC(NDS)-0833, 2021). A site's number counts its element's sites in the structure's order.", "At Au1 the isomer shift comes out as +1.08 mm/s.", "At Au1, a coarser mesh of k-points changes the quadrupole splitting by 0.07 mm/s.", "At Au2 the isomer shift comes out as −0.06 mm/s.", "At Au2, a coarser mesh of k-points changes the quadrupole splitting by 0.08 mm/s.", "At Au3 the isomer shift comes out as +1.01 mm/s.", "At Au3, a coarser mesh of k-points changes the quadrupole splitting by 0.05 mm/s.", "At Au4 the isomer shift comes out as +1.21 mm/s.", "At Au4, a coarser mesh of k-points changes the quadrupole splitting by 0.06 mm/s.", "At Au5 the isomer shift comes out as +0.61 mm/s.", "At Au5, a coarser mesh of k-points changes the quadrupole splitting by 0.10 mm/s.", "By Löwdin's projections in the DFT code, Au1's d orbitals hold 9.78 electrons, and dxy + dx²−y² − (dxz + dyz)/2 − dz² is +0.02, with z along the axis of Vzz; Au3's d orbitals hold 9.78 electrons, and dxy + dx²−y² − (dxz + dyz)/2 − dz² is +0.02, with z along the axis of Vzz; Au4's d orbitals hold 9.79 electrons, and dxy + dx²−y² − (dxz + dyz)/2 − dz² is +0.02, with z along the axis of Vzz. These counts move charge from anions to cations, so they compare only between sites with like neighbours, and to about 0.03 electron. A positive imbalance makes Vzz more positive, but uneven p orbitals, which aren't counted, often outweigh it.", "The isomer shift is against a source in Pt, from the density at the nucleus by a straight line that is fitted to the measured shifts of 12 sites. It misses those by nearly a fifth of their range, so the shift isn't given as a value."]}, "run_times": {"this_property": ["r²SCAN single point with electric field gradients (16 atoms, 676 k-points): 80 s on 4 vCPUs (Intel Xeon).", "r²SCAN single point with electric field gradients on a coarser k-mesh as a check (16 atoms, 324 k-points): 69 s on 4 vCPUs (Intel Xeon).", "r²SCAN single point (16 atoms, 768 k-points): 50 s on 16 vCPUs (Intel Xeon).", "Together these used 23 vCPU-minutes."]}}